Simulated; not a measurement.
{"formula": "Fe2Co3Ge", "space_group": "P-3m1", "property": "orbital make-up of the electronic states", "method": {"name": "r²SCAN, with Löwdin's projections of the states", "program": "our DFT code", "known_error": "In our tests on 61 crystals, our DFT code and VASP agreed within 0.05 eV on a centre and 1 point on a share nine times in ten, but another choice of orbitals often changes a share by 10 to 60% of itself, and typically moves a centre by 0.1 eV, or by 0.3 for an early metal's d and 0.7 for a metal's p."}, "notes": ["Our DFT code projects the states on free atoms' orbitals, made orthogonal by Löwdin's method, and our own script averages over energy, so counts and shares are approximate.", "A shell's centre is the mean energy of the middle 80% of its filled states, over all its element's atoms, and its marks are the means around their 10% and 90% points. Its count includes its share of the bonds, so a formally empty shell has one too.", "Energies are from the Fermi level, and states are counted down to −12 eV, or −17 for Ge 4s and Ge 4p. A shell may have gaps between its marks, so its centre is a mean and needn't be a level. Weight in a distant band can pull a mark far out, and the centre too.", "Densities of states are of both spins, and are converged to about 5%, except beside narrow peaks and in dips. Those at the Fermi level are averaged over about 0.1 eV, so beside a steep edge they take in its tail.", "The rest of the states lies in shells that aren't named, such as most elements' outer s, or in no orbital, as between the atoms. Most metals' empty p shells aren't projected on, so their neighbours' counts and shares take in part of that weight.", "The remaining notes are on the crystal's structure and ground state.", "r²SCAN puts the magnetic metals Cr, Fe and Co too low in energy beside many of their compounds, so one that has been made can seem unstable, most of all where that element is among its competing phases.", "r²SCAN can give a metal moments that are too large, or that the real one lacks, and can choose the wrong order."], "structure": {"cell": {"a": 4.025, "c": 9.889}, "sites": [["Fe", "1a", 0, 0, 0], ["Fe", "1b", 0, 0, 0.5], ["Fe", "2d", "1/3", "2/3", 0.1661], ["Co", "2c", 0, 0, 0.2479], ["Co", "2d", "1/3", "2/3", 0.4168], ["Co", "2d", "1/3", "2/3", 0.9195], ["Ge", "2d", "1/3", "2/3", 0.667]], "relaxed_in": "r²SCAN", "starting_structure": "a calculated one from the Alexandria database"}, "values": {"filled_shells": {"Fe 3d": {"electrons_per_atom": 6.6, "centre_eV": -3.75, "lower_mark_eV": -5.7, "upper_mark_eV": -2.0}, "Co 3d": {"electrons_per_atom": 7.9, "centre_eV": -2.86, "lower_mark_eV": -5.0, "upper_mark_eV": -1.3}, "Ge 4s": {"electrons_per_atom": 1.5, "centre_eV": -10.39, "lower_mark_eV": -11.9, "upper_mark_eV": -4.7}, "Ge 4p": {"electrons_per_atom": 3.4, "centre_eV": -5.0, "lower_mark_eV": -7.4, "upper_mark_eV": -1.6}}, "states_at_the_fermi_level_per_eV_per_atom": 0.21, "mean_states_per_eV_per_atom_in_ranges_from_the_fermi_level": {"−1.5 to 0 eV": 0.5, "−0.3 to 0 eV": 0.18, "0 to 0.3 eV": 0.31, "0 to 1.5 eV": 1.09}, "shares_at_the_fermi_level_percent": {"Fe 3d": 31, "Co 3d": 28, "Ge 4p": 17, "Ge 4s": 3, "the rest": 21}, "states_at_the_fermi_level_per_eV_per_atom_of_its_element": {"Fe 3d": 0.19, "Co 3d": 0.12, "Ge 4s": 0.037, "Ge 4p": 0.21}}, "ground_state": {"method": "r²SCAN", "program": "our DFT code", "energy_above_hull_meV_per_atom": 2, "magnetic_order": "ferromagnetic"}, "notes_on_the_results": {"notes": ["Within 1.5 eV of the Fermi level the density of states, per eV and atom and averaged over about 0.1 eV, is highest (1.71) at +1.25 eV. Within 1.5 eV of the Fermi level it is lowest (0.16) at −0.50 eV."]}, "run_times": {"this_property": ["Our DFT code, r²SCAN single point with density of states (12 atoms, 400 k-points, 2,527-point k-mesh for the density of states, spin-polarised): 51 s on 16 vCPUs (AMD EPYC)."]}}